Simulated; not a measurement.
{"material": "amorphous SiO₂/largely crystalline HfO₂ with an oxide layer of 75% Ti and 25% Ta", "family": "dipole layers between amorphous silica and largely crystalline hafnia", "design": {"dopant": "Ti", "codopant": "Ta", "share": 25}, "added_cations_1e14_per_cm2": {"Ta": 1.81, "Ti": 5.44}, "method": "Learned potentials made this structure. NEP89 quenched the two films, and PET-MAD relaxed them, and then, with every mass set to 25 u, melted the middle of the stack at 5000 K, held it at 3200 K for 4.5 ps, cooled it to 1400 K in 9 ps and then to 100 K, and relaxed it. r²SCAN at 500 eV (PAW, Γ point, dipole correction) then relaxed it for up to 12 steps, towards 0.12 eV/Å. Atoms tagged 0 stayed where the potentials put them, and those tagged 2 moved as one body. The undoped stacks' and crystalline oxides' values were calculated beforehand in the DFT code, with the same PAW files. A threshold shift is the vacuum step of a blank, which is the same stack with a layer of HfO₂, less this stack's.", "check_against_measurements": "This method missed its check: for six elements, differences between mean shifts were 0.32 V off, where 0.25 was allowed and predicting no change gives 0.44. That supports a large change's direction, and not its size. The other quantities are unchecked. Measured with Ti alone, in other stacks: about +0.25 V for 1 nm of its oxide (Maeng et al., Applied Physics Letters 96, 082905, 2010).", "limits": "There is no silicon channel, gate metal or fixed charge, and the layer was put at the interface by hand. The potentials have no explicit long-range electrostatics. PET-MAD's energies favour large dipoles more than r²SCAN's do, so it probably exaggerates differences between layers. The slab's free faces can set its gap. The melt's height is fixed by an assumed volume for each oxide, which the added thickness mostly repeats.", "note": "This is one small glass. Its step scatters from glass to glass by 0.6 to 1.2 V, depending on the layer, so only the mean of many is a prediction. A state's shares are as the DFT code divides it among the atoms, and another division would give other shares.", "zero_of_the_shifts": "The blank only adds HfO₂ to HfO₂, which should shift nothing, yet its vacuum step lies 0.26 ± 0.05 V from that of the stack with no layer, for an unknown cause. So the zero of these shifts is unsure by about that much, and those from the blank were mostly more negative than the measured ones.", "threshold_shift_of_all_cells_V": {"mean": -0.002, "standard_error": 0.066, "cells": 128, "mean_from_the_stack_with_no_layer": 0.263}, "r2SCAN": {"vacuum_step_hafnia_less_silica_eV": -0.724, "slab_gap_eV": 2.886, "highest_filled_state_shares": {"O": 0.96, "Si": 0.0, "Hf": 0.04, "Ti": 0.0, "Ta": 0.0}, "lowest_empty_state_shares": {"O": 0.22, "Si": 0.0, "Hf": 0.04, "Ti": 0.69, "Ta": 0.04}, "threshold_shift_V": -0.16, "largest_force_left_eV_per_angstrom": 0.098, "dopants": {"Ta": {"effective_coordination_number": 4.59, "oxygen_bond_angstrom": 1.924, "share_of_its_oxygens_on_Si": 0.0, "share_of_its_oxygens_on_Hf": 0.78}, "Ti": {"effective_coordination_number": 4.13, "oxygen_bond_angstrom": 1.846, "share_of_its_oxygens_on_Si": 0.33, "share_of_its_oxygens_on_Hf": 0.54}}, "Si_O_Si_bridges": 43, "oxygens_on_one_Si": 10, "O_O_bonds": 0}, "structure_from_the_learned_potentials": {"cell_angstrom": [10.5, 10.5, 29.0], "elements": "O Si O O O O Si O O O Si O O Si O O Si Si Si O O Si O O O Si Si O Si O O O Si O O Si Si O O Si O Si O Si O O O O Si Si O O Si O O Si O O Si O O O O O O O Si O O O Si O O O Hf O O O O O Hf O O Hf O O Hf O O O Hf O O O Hf O O O Hf O Hf O O O O O O O O O O O Hf O O Hf Hf Hf O O Hf O O Hf Hf Hf Hf Hf Hf Hf O O O Hf Hf Hf O O O O O O Hf O O O O Ti Ta O Ti O O O O O O Ta O O Ti Ti Ti O O Ti O O O", "tags": "0100100010110011011101001011001101001001100010000001001000010111011011111122122211121122122121122121112221121222221121222221212221111111211112121111111111111111111111111", "positions_angstrom": [[7.891, 5.193, 6.288], [9.281, 1.761, 10.304], [6.822, 0.282, 8.017], [1.609, 0.13, 7.968], [1.663, 1.7, 10.284], [0.536, 1.276, 5.846], [8.693, 3.921, 6.952], [8.406, 7.182, 7.989], [4.435, 8.955, 12.4], [0.491, 7.145, 7.881], [9.033, 4.628, 10.049], [7.766, 1.907, 9.809], [2.058, 3.404, 5.338], [9.74, 7.282, 8.927], [9.832, 6.043, 10.002], [7.257, 9.139, 9.842], [4.563, 2.6, 8.226], [2.495, 6.534, 11.146], [6.117, 5.493, 10.938], [7.583, 4.991, 10.625], [5.439, 8.671, 7.721], [8.649, 9.379, 10.657], [3.94, 5.146, 5.199], [1.858, 6.798, 5.608], [3.581, 6.169, 12.333], [4.308, 0.776, 5.897], [5.902, 1.334, 13.813], [1.097, 6.901, 11.839], [6.03, 9.64, 8.871], [7.02, 7.79, 5.815], [6.006, 0.6, 12.357], [3.542, 0.859, 11.755], [7.302, 1.797, 8.283], [9.79, 8.677, 9.732], [4.41, 7.724, 5.453], [0.564, 7.515, 6.285], [7.709, 7.447, 12.914], [9.622, 7.086, 5.657], [4.414, 2.258, 5.149], [3.036, 2.175, 10.979], [9.196, 0.354, 11.141], [1.221, 1.483, 8.77], [6.127, 2.892, 8.324], [3.434, 6.524, 5.935], [5.422, 4.29, 11.757], [3.928, 3.719, 7.272], [5.436, 10.142, 5.54], [4.317, 1.161, 7.489], [8.194, 6.815, 6.408], [3.628, 3.622, 5.683], [8.135, 2.38, 6.999], [0.089, 8.7, 13.87], [0.884, 2.815, 6.267], [3.536, 6.479, 7.545], [10.106, 1.422, 8.957], [1.424, 10.497, 6.346], [8.848, 4.271, 8.512], [2.868, 0.084, 5.61], [5.616, 8.594, 6.104], [2.179, 8.564, 15.662], [0.703, 9.109, 6.027], [6.39, 6.691, 12.108], [2.656, 5.353, 9.961], [4.965, 10.13, 9.987], [10.112, 3.799, 6.178], [3.977, 2.598, 9.724], [3.71, 6.353, 9.144], [1.507, 2.741, 7.783], [5.258, 5.991, 9.648], [8.438, 8.525, 11.998], [4.758, 10.321, 11.6], [3.198, 7.628, 10.083], [2.932, 10.113, 17.711], [4.961, 4.274, 19.106], [10.025, 0.648, 22.322], [8.278, 10.031, 22.035], [10.04, 1.163, 19.152], [6.526, 9.709, 23.847], [8.276, 7.308, 21.843], [8.273, 2.058, 21.835], [4.795, 7.38, 13.502], [9.609, 2.112, 16.669], [7.352, 1.856, 14.373], [4.774, 8.562, 23.424], [1.157, 3.716, 19.414], [5.49, 0.2, 14.909], [1.274, 8.564, 23.428], [1.274, 4.785, 22.037], [0.087, 10.016, 17.084], [4.774, 10.032, 22.032], [8.274, 3.309, 23.421], [2.895, 0.575, 20.122], [8.275, 4.783, 22.035], [10.136, 6.758, 15.764], [4.571, 10.44, 19.133], [3.026, 2.017, 23.791], [3.029, 7.268, 23.8], [1.281, 3.634, 15.246], [6.525, 5.897, 22.326], [4.438, 1.897, 18.352], [6.361, 2.632, 18.866], [1.598, 6.14, 14.358], [4.772, 4.784, 22.036], [6.521, 7.269, 23.795], [6.524, 2.017, 23.789], [10.087, 6.278, 20.112], [1.642, 2.062, 17.608], [4.771, 7.309, 21.84], [2.929, 5.809, 20.182], [4.772, 2.058, 21.835], [10.021, 2.015, 23.794], [1.274, 10.033, 22.034], [3.024, 0.648, 22.32], [1.271, 7.311, 21.845], [1.966, 6.86, 17.716], [8.326, 7.202, 19.714], [8.276, 8.561, 23.426], [1.368, 5.471, 16.196], [3.023, 9.71, 23.848], [1.271, 2.06, 21.838], [4.773, 3.309, 23.421], [10.026, 9.708, 23.851], [10.022, 7.266, 23.803], [1.348, 7.074, 19.671], [10.024, 5.899, 22.329], [5.228, 5.151, 16.371], [1.273, 3.311, 23.423], [6.526, 0.646, 22.32], [3.023, 5.899, 22.328], [1.369, 0.148, 18.826], [0.8, 8.915, 19.516], [3.939, 8.35, 19.344], [8.372, 3.423, 19.07], [3.539, 8.273, 17.13], [4.733, 6.488, 19.648], [3.104, 3.427, 18.646], [6.524, 4.457, 23.849], [4.823, 6.62, 17.652], [6.231, 0.868, 19.939], [4.883, 2.607, 13.841], [6.614, 6.282, 20.216], [10.024, 4.456, 23.851], [8.706, 10.4, 17.798], [3.022, 4.457, 23.851], [3.168, 4.496, 16.991], [8.234, 6.226, 18.022], [8.548, 4.091, 15.378], [0.761, 9.5, 15.368], [8.648, 5.757, 16.281], [7.928, 9.511, 16.185], [6.189, 9.265, 15.735], [5.398, 9.449, 17.423], [1.198, 0.694, 14.815], [7.334, 1.395, 17.51], [2.822, 3.341, 12.079], [8.855, 6.435, 13.414], [9.644, 3.299, 10.831], [10.117, 3.085, 18.533], [10.273, 4.65, 17.292], [6.722, 8.164, 13.991], [0.882, 2.081, 15.898], [4.185, 4.109, 13.026], [0.229, 6.966, 13.497], [4.574, 5.341, 14.485], [6.351, 3.542, 16.826], [7.785, 2.571, 15.96], [8.221, 9.037, 19.099], [6.874, 6.152, 15.779], [4.659, 8.0, 15.402]]}, "structure_after_r2SCAN": {"cell_angstrom": [10.5, 10.5, 29.0], "elements": "O Si O O O O Si O O O Si O O Si O O Si Si Si O O Si O O O Si Si O Si O O O Si O O Si Si O O Si O Si O Si O O O O Si Si O O Si O O Si O O Si O O O O O O O Si O O O Si O O O Hf O O O O O Hf O O Hf O O Hf O O O Hf O O O Hf O O O Hf O Hf O O O O O O O O O O O Hf O O Hf Hf Hf O O Hf O O Hf Hf Hf Hf Hf Hf Hf O O O Hf Hf Hf O O O O O O Hf O O O O Ti Ta O Ti O O O O O O Ta O O Ti Ti Ti O O Ti O O O", "tags": "0100100010110011011101001011001101001001100010000001001000010111011011111122122211121122122121122121112221121222221121222221212221111111211112121111111111111111111111111", "positions_angstrom": [[7.891, 5.193, 6.288], [9.288, 1.76, 10.298], [6.822, 0.282, 8.017], [1.609, 0.13, 7.968], [1.662, 1.696, 10.284], [0.536, 1.276, 5.846], [8.693, 3.921, 6.952], [8.406, 7.182, 7.989], [4.444, 8.92, 12.382], [0.491, 7.145, 7.881], [9.061, 4.622, 10.044], [7.773, 1.913, 9.804], [2.058, 3.404, 5.338], [9.74, 7.282, 8.927], [9.843, 6.045, 9.998], [7.257, 9.147, 9.845], [4.563, 2.6, 8.226], [2.534, 6.464, 11.126], [6.138, 5.446, 10.903], [7.611, 4.963, 10.611], [5.439, 8.671, 7.721], [8.656, 9.384, 10.647], [3.94, 5.146, 5.199], [1.858, 6.798, 5.608], [3.642, 6.114, 12.286], [4.308, 0.776, 5.897], [5.959, 1.274, 13.768], [1.134, 6.805, 11.818], [6.03, 9.64, 8.871], [7.02, 7.79, 5.815], [6.023, 0.555, 12.303], [3.534, 0.824, 11.747], [7.302, 1.797, 8.283], [9.791, 8.688, 9.712], [4.41, 7.724, 5.453], [0.564, 7.515, 6.285], [7.753, 7.395, 12.857], [9.622, 7.086, 5.657], [4.414, 2.258, 5.149], [3.044, 2.148, 10.976], [9.204, 0.356, 11.138], [1.221, 1.483, 8.77], [6.127, 2.892, 8.324], [3.434, 6.524, 5.935], [5.455, 4.23, 11.71], [3.928, 3.719, 7.272], [5.436, 10.142, 5.54], [4.317, 1.161, 7.489], [8.194, 6.815, 6.408], [3.628, 3.622, 5.683], [8.135, 2.38, 6.999], [0.18, 8.645, 13.783], [0.884, 2.815, 6.267], [3.536, 6.479, 7.545], [10.104, 1.42, 8.946], [1.424, 10.497, 6.346], [8.848, 4.271, 8.512], [2.868, 0.084, 5.61], [5.616, 8.594, 6.104], [2.302, 8.595, 15.552], [0.703, 9.109, 6.027], [6.42, 6.657, 12.051], [2.685, 5.298, 9.93], [4.946, 10.103, 9.971], [10.112, 3.799, 6.178], [3.984, 2.569, 9.723], [3.732, 6.313, 9.13], [1.507, 2.741, 7.783], [5.285, 5.94, 9.608], [8.46, 8.514, 11.975], [4.752, 10.287, 11.584], [3.226, 7.575, 10.078], [3.052, 10.088, 17.63], [5.041, 4.23, 19.009], [10.098, 0.669, 22.23], [8.35, 10.053, 21.944], [10.153, 1.126, 19.04], [6.598, 9.731, 23.755], [8.349, 7.329, 21.752], [8.346, 2.079, 21.744], [4.836, 7.337, 13.458], [9.688, 2.042, 16.578], [7.422, 1.786, 14.295], [4.847, 8.583, 23.333], [1.272, 3.689, 19.279], [5.549, 0.142, 14.86], [1.347, 8.585, 23.336], [1.346, 4.806, 21.946], [0.207, 10.005, 16.938], [4.847, 10.054, 21.941], [8.347, 3.33, 23.33], [2.983, 0.592, 20.017], [8.348, 4.804, 21.944], [10.227, 6.673, 15.601], [4.67, 10.405, 19.066], [3.098, 2.038, 23.7], [3.102, 7.289, 23.708], [1.393, 3.582, 15.128], [6.597, 5.918, 22.235], [4.566, 1.84, 18.23], [6.46, 2.585, 18.78], [1.757, 6.143, 14.326], [4.845, 4.806, 21.945], [6.594, 7.29, 23.703], [6.596, 2.038, 23.698], [10.156, 6.268, 20.029], [1.727, 2.021, 17.485], [4.844, 7.33, 21.748], [3.005, 5.817, 20.105], [4.845, 2.079, 21.744], [10.094, 2.037, 23.703], [1.347, 10.054, 21.943], [3.097, 0.669, 22.229], [1.344, 7.332, 21.754], [2.05, 6.812, 17.611], [8.411, 7.208, 19.627], [8.349, 8.582, 23.334], [1.484, 5.4, 16.118], [3.096, 9.731, 23.756], [1.344, 2.082, 21.746], [4.846, 3.33, 23.33], [10.099, 9.729, 23.759], [10.095, 7.287, 23.712], [1.42, 7.031, 19.579], [10.097, 5.92, 22.238], [5.317, 5.102, 16.312], [1.346, 3.332, 23.332], [6.599, 0.667, 22.228], [3.096, 5.92, 22.237], [1.483, 0.12, 18.721], [0.927, 8.878, 19.375], [4.048, 8.329, 19.259], [8.479, 3.392, 18.954], [3.627, 8.242, 17.058], [4.814, 6.462, 19.573], [3.216, 3.343, 18.532], [6.596, 4.478, 23.758], [4.888, 6.57, 17.579], [6.326, 0.844, 19.868], [4.95, 2.556, 13.8], [6.703, 6.282, 20.11], [10.096, 4.478, 23.76], [8.818, 10.374, 17.666], [3.095, 4.478, 23.76], [3.275, 4.424, 16.884], [8.398, 6.259, 17.914], [8.619, 4.028, 15.283], [0.884, 9.513, 15.233], [8.748, 5.702, 16.184], [8.029, 9.453, 16.085], [6.28, 9.21, 15.68], [5.511, 9.4, 17.361], [1.335, 0.692, 14.662], [7.421, 1.342, 17.429], [2.854, 3.319, 12.072], [8.902, 6.384, 13.341], [9.67, 3.291, 10.819], [10.221, 3.032, 18.424], [10.353, 4.594, 17.168], [6.772, 8.096, 13.944], [0.965, 2.038, 15.78], [4.24, 4.062, 13.004], [0.299, 6.9, 13.489], [4.665, 5.302, 14.428], [6.447, 3.497, 16.756], [7.864, 2.518, 15.88], [8.358, 9.038, 18.993], [6.962, 6.094, 15.728], [4.747, 7.946, 15.358]]}, "run_times": ["melt and quench of 2 cells with the learned potential PET-MAD, 64 runs (169 atoms): 2,321 to 8,262 s each on 4 vCPUs (AMD EPYC, Intel Xeon).", "r²SCAN relaxation, 128 runs (169 atoms): 108 to 1,834 s each on 16 vCPUs (AMD EPYC, Intel Xeon).", "HSE06 single point, 4 runs (169 atoms): 456 to 996 s each on 16 vCPUs (AMD EPYC, Intel Xeon)."]}